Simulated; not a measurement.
{"formula": "Hf2TiNi3PdAs4", "space_group": "Pm", "property": "Bader charges", "method": {"name": "r²SCAN, with Bader's analysis of the density", "program": "our DFT code", "known_error": "In our tests on over 100 crystals, our DFT code's and VASP's mean charges of an element differed by 0.01 e in the median, and by about 0.3 e at most, in perchlorates, where our DFT code's match a calculation with all the electrons."}, "notes": ["Sites are numbered by element in the order of the structure's list, and are given only where an element's atoms differ by 0.05 e or more.", "A Bader charge is not an oxidation state: in a salt it's usually smaller, and in an alloy it also counts how the atoms share the space.", "Our own script averages the atoms' charges, and gives any maximum of the density on a bond between two like atoms of a non-metal or metalloid to those atoms.", "Electrons between the atoms, as in an electride, count as an atom's unless the density has a maximum there.", "The values leave out spin–orbit coupling."], "structure": {"cell": {"a": 6.321, "b": 3.78, "c": 7.342, "beta": 90.73}, "sites": [["Hf", "1a", 0, 0, 0], ["Hf", "1b", 0.4424, 0.5, 0.4997], ["Ti", "1a", 0.504, 0, 0.8653], ["Ni", "1a", 0.1227, 0, 0.6289], ["Ni", "1b", 0.3236, 0.5, 0.1245], ["Ni", "1b", 0.8347, 0.5, 0.7386], ["Pd", "1a", 0.5986, 0, 0.2473], ["As", "1a", 0.1928, 0, 0.3137], ["As", "1a", 0.7445, 0, 0.5706], ["As", "1b", 0.217, 0.5, 0.8099], ["As", "1b", 0.7095, 0.5, 0.0446]], "relaxed_in": "r²SCAN", "starting_structure": "a calculated one from the Open Quantum Materials Database"}, "values": {"mean_charges_e": {"Hf": 1.71, "Ti": 1.4, "Ni": -0.16, "Pd": -0.49, "As": -0.96}, "charges_of_unlike_sites_e": {"Hf1": 1.68, "Hf2": 1.74, "As1": -0.77, "As2": -0.87, "As3": -1.22, "As4": -0.99}, "mean_basin_volumes_Å3": {"Hf": 13.4, "Ti": 10.4, "Ni": 13.0, "Pd": 18.0, "As": 20.3}}, "ground_state": {"method": "r²SCAN", "program": "our DFT code", "energy_above_hull_meV_per_atom": 26, "magnetic_order": "none"}, "run_times": {"this_property": ["Our DFT code, r²SCAN single point with Bader charges (11 atoms, 480 k-points): 36 s on 16 vCPUs (AMD EPYC)."]}}